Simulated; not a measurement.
{"formula": "Sc2MnB6", "space_group": "Pbam", "property": "electric field gradients and quadrupole couplings", "method": {"name": "r²SCAN", "program": "dft", "known_error": "In our tests on 74 crystals, none a known magnet or with a U, 83 quadrupole couplings lay typically 10% from the measured ones, but small ones can be far off, and in four salts with nearly degenerate d orbitals Fe's Mössbauer splittings were mostly 1.6 to 3 times too large."}, "notes": ["The gradients are for atoms at rest. Vzz is the tensor's principal value of largest size. A coupling is the size of eQVzz/h, for the isotope's tabulated quadrupole moment Q (Stone, IAEA, INDC(NDS)-0833, 2021). A site's number counts its element's sites in the structure's order.", "The gradients are those of the magnetic state, whose order, uneven filling of the orbitals or slight distortion can give a site a gradient or an asymmetry that the structure's symmetry forbids. Where it makes a site's atoms differ, the largest is given. An NQR line leaves out the hyperfine field of that order, which would split it.", "The remaining notes are on the crystal's structure and ground state.", "r²SCAN can give a metal moments that are too large, or that the real one lacks, and can choose the wrong order."], "caution": "Some of these results are doubtful; see the notes after them.", "values": {"sites": {"Sc1": {"Vzz_1e21_V_per_m2": 0.97, "asymmetry": 0.1, "isotope": "45Sc", "quadrupole_coupling_size_MHz": 5.14, "highest_NQR_line_MHz": 1.1}, "Sc2": {"Vzz_1e21_V_per_m2": -1.09, "asymmetry": 0.34, "isotope": "45Sc", "quadrupole_coupling_size_MHz": 5.8, "highest_NQR_line_MHz": 1.23}, "Mn": {"Vzz_1e21_V_per_m2": 7.03, "asymmetry": 0.78, "isotope": "55Mn", "quadrupole_coupling_size_MHz": 56.1, "highest_NQR_line_MHz": 15.4}, "B1": {"Vzz_1e21_V_per_m2": -0.49, "asymmetry": 0.85, "Vzz_axis": "at 13° to its shortest bond (to B)", "isotope": "11B", "quadrupole_coupling_size_MHz": 0.484, "highest_NQR_line_MHz": 0.269}, "B2": {"Vzz_1e21_V_per_m2": 0.73, "asymmetry": 0.95, "Vzz_axis": "along c", "isotope": "11B", "quadrupole_coupling_size_MHz": 0.718, "highest_NQR_line_MHz": 0.409}, "B3": {"Vzz_1e21_V_per_m2": -0.54, "asymmetry": 0.47, "Vzz_axis": "at 25° to its shortest bond (to B)", "isotope": "11B", "quadrupole_coupling_size_MHz": 0.531, "highest_NQR_line_MHz": 0.275}, "B4": {"Vzz_1e21_V_per_m2": 0.74, "asymmetry": 0.91, "Vzz_axis": "along c", "isotope": "11B", "quadrupole_coupling_size_MHz": 0.724, "highest_NQR_line_MHz": 0.409}, "B5": {"Vzz_1e21_V_per_m2": -0.68, "asymmetry": 0.94, "Vzz_axis": "at 18° to its shortest bond (to B)", "isotope": "11B", "quadrupole_coupling_size_MHz": 0.668, "highest_NQR_line_MHz": 0.38}, "B6": {"Vzz_1e21_V_per_m2": -0.49, "asymmetry": 0.9, "Vzz_axis": "at 29° to its shortest bond (to B)", "isotope": "11B", "quadrupole_coupling_size_MHz": 0.481, "highest_NQR_line_MHz": 0.271}}}, "structure": {"cell": {"a": 8.847, "b": 11.154, "c": 3.33}, "sites": [["Sc", "4g", 0.0567, 0.1285, 0], ["Sc", "4g", 0.1803, 0.4148, 0], ["Mn", "4g", 0.1394, 0.6802, 0], ["B", "4h", 0.02, 0.288, 0.5], ["B", "4h", 0.0529, 0.5656, 0.5], ["B", "4h", 0.102, 0.972, 0.5], ["B", "4h", 0.1306, 0.8169, 0.5], ["B", "4h", 0.2064, 0.2362, 0.5], ["B", "4h", 0.2494, 0.0793, 0.5]], "relaxed_in": "r²SCAN", "starting_structure": "a calculated one from the Open Quantum Materials Database"}, "ground_state": {"method": "r²SCAN", "program": "dft", "energy_above_hull_meV_per_atom": 0, "magnetic_order": "antiferromagnetic"}, "notes_on_the_results": {"notes": ["By Löwdin's projections, B2's p orbital along the axis of Vzz holds 0.89 electrons, and the two across it 0.89 each on average; B4's p orbital along the axis of Vzz holds 0.89 electrons, and the two across it 0.89 each on average; B5's p orbital along the axis of Vzz holds 0.91 electrons, and the two across it 0.88 each on average. These counts move charge from anions to cations, so they compare only between sites with like neighbours, and to about 0.03 electron. In our tests an imbalance of under 0.2 electron followed the gradient poorly.", "At Sc1, Sc2 and Mn, a coarser mesh of k-points may change the gradient by up to a quarter, or by 0.04 × 10²¹ V/m² where it is small.", "Where the asymmetry is near 1, Vzz's sign and axis say little."]}, "run_times": {"this_property": ["r²SCAN single point with electric field gradients, 2 runs (36 atoms, spin-polarised): 99 s (162 k-points) and 2.8 min (320 k-points) on 16 vCPUs (AMD EPYC).", "r²SCAN single point (36 atoms, 264 k-points, spin-polarised): 2.9 min on 16 vCPUs (AMD EPYC).", "Together these used 2.0 vCPU-hours."]}}